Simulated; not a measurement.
{"formula": "Bi2Te3", "space_group": "R-3m", "property": "relaxed structure and ground state", "method": {"name": "LDA", "program": "dft", "in_general": "The crystal is relaxed with density functional theory in a plane-wave PAW code, using LDA, the local density approximation, with spin. DFT starts from a learned potential's guess (PET-MAD or PET-OMat) where that lies near the starting structure, and from the starting structure too where the guess goes far. A few collinear magnetic orders are tried wherever a moment survives, and the relaxation keeps the starting symmetry unless such an order lowers it. All this is at 0 K, for perfectly ordered crystals, without zero-point energy, spin–orbit coupling, a Hubbard U or long-range dispersion forces.", "caveats": ["Spin–orbit coupling, which is left out, may narrow or close this gap. In our tests on 266 insulators with bismuth, pooled over methods from PBE and r²SCAN to hybrids and G₀W₀, it took 0.45 eV off the gap in the median, and up to 1.7.", "Its PAW files were made for PBE, and in tests two programs' LDA formation energies typically differed by 0.01 eV per atom, and by 0.02 in oxides."]}, "structure": {"cell": {"a": 4.349, "c": 29.971}, "sites": [["Bi", "6c", 0, 0, 0.4001], ["Te", "3a", 0, 0, 0], ["Te", "6c", 0, 0, 0.2093]], "relaxed_in": "LDA", "starting_structure": "a measured one from the Crystallography Open Database", "before_relaxation": {"space_group": "R-3m", "cell": {"a": 4.395, "c": 30.44}, "sites": [["Bi", "6c", 0, 0, 0.4005], ["Te", "3a", 0, 0, 0], ["Te", "6c", 0, 0, 0.2097]]}}, "values": {"volume_Å3_per_atom": 32.72, "density_g_per_cm3": 8.13, "formation_energy_eV_per_atom": -0.212, "band_gap_eV": 0.16, "least_direct_gap_eV": 0.16, "magnetic_order": "none"}, "measured": ["Measured at an unlisted temperature: a = 4.395 Å and c = 30.440 Å (Feutelais et al., Materials Research Bulletin, 1993; COD 9012064). The relaxed volume is 3.6% smaller. In the measured cell, the relaxed fractional coordinates put every atom within 0.02 Å of its measured place."], "notes_on_the_results": {"notes": ["Relaxed Bi₂Te₃: space group R-3m, 5 atoms in the primitive cell, 32.72 Å³ per atom, 8.13 g/cm³", "Neighbours: Bi has 6 Te (3 at 3.04 and 3 at 3.21 Å) [BiTe₆ octahedron, angles 85 to 92°]. Te1 has 6 Bi at 3.21 Å. Te2 has 3 Bi at 3.04 Å.", "The strongest bonds, judged by their lengths, form layers, and the shortest contact between those is Te–Te at 3.58 Å.", "DFT ends in this structure both from the starting structure and from a learned potential's guess.", "Formation energy: −0.212 eV per atom, from rhombohedral Bi (space group R-3m) and trigonal Te (space group P3_121).", "Magnetism: no moments survive from a start with parallel spins.", "Band gap (LDA): 0.16 eV, direct, at Γ. Spin–orbit coupling, which is left out, may narrow or close this gap. In our tests on 266 insulators with bismuth, pooled over methods from PBE and r²SCAN to hybrids and G₀W₀, it took 0.45 eV off the gap in the median, and up to 1.7."]}, "run_times": {"this_calculation": ["LDA single point, 4 runs (5 atoms): from 1 s (100 k-points, light settings) to 5 s (64 k-points, spin-polarised) on 4 vCPUs (Intel Xeon), summing to 11 s.", "LDA relaxation, 5 runs (5 atoms): from 5 s (64 k-points, 4 steps) to 36 s (121 k-points, 8 steps) on 4 vCPUs (Intel Xeon), summing to 93 s.", "LDA single point with band energies, 3 runs (5 atoms, 196 k-points): from 4 s (bands at 14 k-points) to 9 s (bands at 88 k-points) on 4 vCPUs (Intel Xeon), summing to 18 s.", "Together these used 8.1 vCPU-minutes."]}}